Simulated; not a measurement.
{"formula": "In12Ga3Sn", "space_group": "Pmmm", "property": "orbital make-up of the electronic states", "method": {"name": "r²SCAN, with Löwdin's projections of the states", "program": "our DFT code", "known_error": "In our tests on 61 crystals, our DFT code and VASP agreed within 0.05 eV on a centre and 1 point on a share nine times in ten, but another choice of orbitals often changes a share by 10 to 60% of itself, and typically moves a centre by 0.1 eV, or by 0.3 for an early metal's d and 0.7 for a metal's p."}, "notes": ["Our DFT code projects the states on free atoms' orbitals, made orthogonal by Löwdin's method, and our own script averages over energy, so counts and shares are approximate.", "A shell's centre is the mean energy of the middle 80% of its filled states, over all its element's atoms, and its marks are the means around their 10% and 90% points. Its count includes its share of the bonds, so a formally empty shell has one too.", "Energies are from the Fermi level, and states are counted down to −17 eV. A shell may have gaps between its marks, so its centre is a mean and needn't be a level. Weight in a distant band can pull a mark far out, and the centre too.", "Densities of states are of both spins, and are converged to about 5%, except beside narrow peaks and in dips. Those at the Fermi level are averaged over about 0.1 eV, so beside a steep edge they take in its tail.", "The rest of the states lies in shells that aren't named, such as most elements' outer s, or in no orbital, as between the atoms.", "These states are calculated without spin–orbit coupling, which would split In 5p and Sn 5p.", "The remaining notes are on the crystal's structure and ground state.", "r²SCAN puts grey tin, the reference for Sn, about 0.1 eV per atom too far below white tin, the metal (against the real difference in Mehl et al., arXiv:2010.07168). So a metal's formation energy can be about 0.1 eV too high for each Sn atom, as our fit to measured intermetallics also finds, with a wide scatter. That changes its energy above the hull only where elemental Sn is a competing phase."], "values": {"filled_shells": {"In 5s": {"electrons_per_atom": 1.3, "centre_eV": -4.54, "lower_mark_eV": -8.6, "upper_mark_eV": -1.0}, "In 5p": {"electrons_per_atom": 1.7, "centre_eV": -3.81, "lower_mark_eV": -8.3, "upper_mark_eV": -0.6}, "Ga 4s": {"electrons_per_atom": 1.4, "centre_eV": -4.94, "lower_mark_eV": -8.6, "upper_mark_eV": -1.3}, "Ga 4p": {"electrons_per_atom": 1.7, "centre_eV": -3.43, "lower_mark_eV": -7.9, "upper_mark_eV": -0.5}, "Sn 5s": {"electrons_per_atom": 1.6, "centre_eV": -6.49, "lower_mark_eV": -9.5, "upper_mark_eV": -2.0}, "Sn 5p": {"electrons_per_atom": 2.3, "centre_eV": -3.03, "lower_mark_eV": -7.1, "upper_mark_eV": -0.5}}, "states_at_the_fermi_level_per_eV_per_atom": 0.44, "mean_states_per_eV_per_atom_in_ranges_from_the_fermi_level": {"−1.5 to 0 eV": 0.44, "−0.3 to 0 eV": 0.43, "0 to 0.3 eV": 0.43, "0 to 1.5 eV": 0.45}, "shares_at_the_fermi_level_percent": {"In 5p": 48, "In 5s": 23, "Ga 4p": 14, "Sn 5p": 6, "Ga 4s": 5, "Sn 5s": 1, "the rest": 3}, "states_at_the_fermi_level_per_eV_per_atom_of_its_element": {"In 5s": 0.13, "In 5p": 0.28, "Ga 4s": 0.11, "Ga 4p": 0.33, "Sn 5s": 0.086, "Sn 5p": 0.45}}, "structure": {"cell": {"a": 4.446, "b": 5.038, "c": 17.777}, "sites": [["In", "1a", 0, 0, 0], ["In", "1c", 0, 0, 0.5], ["In", "2q", 0, 0, 0.2469], ["In", "2r", 0, 0.5, 0.1219], ["In", "2r", 0, 0.5, 0.3645], ["In", "2s", 0.5, 0, 0.1235], ["In", "2s", 0.5, 0, 0.371], ["Ga", "1f", 0.5, 0.5, 0], ["Ga", "2t", 0.5, 0.5, 0.2425], ["Sn", "1h", 0.5, 0.5, 0.5]], "relaxed_in": "r²SCAN", "starting_structure": "a calculated one from the Alexandria database"}, "ground_state": {"method": "r²SCAN", "program": "our DFT code", "energy_above_hull_meV_per_atom": 75, "magnetic_order": "none"}, "notes_on_the_results": {"notes": ["Within 1.5 eV of the Fermi level the density of states, per eV and atom and averaged over about 0.1 eV, is highest (0.48) at +0.90 eV. Within 1.5 eV of the Fermi level it is lowest (0.41) at −0.30 eV."]}, "run_times": {"this_property": ["Our DFT code, r²SCAN single point with density of states (16 atoms, 168 k-points, 780-point k-mesh for the density of states): 40 s on 16 vCPUs (AMD EPYC)."]}}